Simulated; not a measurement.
{"formula": "SiO2", "space_group": "P4_32_12", "property": "effective masses", "method": {"name": "r²SCAN without spin–orbit coupling or phonons, as the bare bands' conductivity masses, averaged over each edge's carriers at 300 K", "program": "The DFT code and BoltzTraP2 26.3.1"}, "notes": ["A carrier's mass is the harmonic mean over directions.", "The distance to the next band is the least at one k-point, among the states within 0.1 eV of the edge.", "The remaining notes are on the crystal's structure and ground state.", "A real form can lie above another if it is made at high pressure or temperature. DFT can also misrank two forms, as r²SCAN puts rutile above anatase, and hcp Co above bcc.", "The gap in r²SCAN is typically 20 to 30% too narrow, by our tests."], "caution": "Some of these results are doubtful; see the notes after them.", "structure": {"cell": {"a": 7.527, "c": 8.645}, "sites": [["Si", "4a", 0.085, 0.085, 0], ["Si", "8b", 0.1194, 0.6749, 0.999], ["O", "8b", 0.0576, 0.3753, 0.404], ["O", "8b", 0.1191, 0.8836, 0.4521], ["O", "8b", 0.1359, 0.2057, 0.1469]], "relaxed_in": "r²SCAN", "starting_structure": "a measured one from the Crystallography Open Database"}, "values": {"electron_mass_mₑ": 0.54, "electron_masses_by_direction_mₑ": {"in the ab plane": 0.53, "along c": 0.54}, "electron_density_of_states_mass_mₑ": 0.53, "effective_density_of_conduction_states_at_300_K_per_cm3": 9.7e+18, "conduction_bottom_at": "Γ", "distance_to_the_next_conduction_band_eV": 1.91, "hole_mass_mₑ": 6.9, "hole_masses_by_direction_mₑ": {"in the ab plane": 5.1, "along c": 23}, "hole_density_of_states_mass_mₑ": 17, "effective_density_of_valence_states_at_300_K_per_cm3": 1.8e+21, "valence_top_at": "X", "distance_to_the_next_valence_band_eV": 0.0}, "measured": ["Measured on SiO2 (amorphous): electron mass 0.5 m_e (film, tunnelling effective mass, thermally grown thin oxide, Fowler-Nordheim tunnelling)."], "ground_state": {"method": "r²SCAN", "program": "dft", "energy_above_hull_meV_per_atom": 11, "magnetic_order": "none"}, "notes_on_the_results": {"notes": ["Two bands meet at the valence top.", "The remaining notes are on the crystal's structure and ground state.", "The crystal lies 11 meV per atom above another structure of this formula, a measured one (COD 9005017) in space group P3_221."], "on_the_method": {"known_error": "We have no test on bands as narrow as its holes', whose masses depend strongly on the functional, and whose real carriers often hop as small polarons, while in our tests the electrons' masses of 12 semiconductors were 8% off HSE06's."}}, "run_times": {"this_property": ["r²SCAN single point with band energies, 5 runs (36 atoms, 3×3×3 k-mesh): from 26 s (bands at 20 k-points) to 4.0 min (bands at 320 k-points) on 16 vCPUs (AMD EPYC), summing to 7.7 min.", "BoltzTraP2, band interpolation and Boltzmann transport (36 atoms, 13 bands, 220 irreducible k-points): 4 s on 4 vCPUs (Intel Xeon).", "Together these used 2.1 vCPU-hours."]}}